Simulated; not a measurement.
{"material": "amorphous Si₇₉Al₂₁ oxynitride with 33% N", "family": "silicate, aluminate and oxynitride glasses", "design": {"Al": 21, "Mg": 0, "Sr": 0, "La": 0, "Y": 0, "Sc": 0, "Ta": 0, "Ti": 0, "nitrogen": 33}, "nominal_atomic_percent": {"Si": 30.08, "Al": 8.0, "O": 41.49, "N": 20.44}, "method": "A learned potential (a NEP fitted to r²SCAN) cooled 16 melts of about 401 atoms from 4089 K at 7 K/ps in LAMMPS. Anions were kept from pairing in the melts, and any percentage of N in the name is of the anions. The densities and neighbours are the potential's, at 300 K, over the 16 that stayed amorphous. The mean coordination counts the anions around a cation, which lie within 2.4 Å of Al and 2.1 Å of Si, or 0.1 Å more for nitrogen. The neighbours are counted in the same way. The rest are means over small cells, which the potential quenched faster. r²SCAN in the DFT code relaxed the atoms without spin, in a cell whose volume the potential had set, and HSE06 was run on the result. A gap lies between a cell's highest filled and lowest empty levels at Γ, so tail and defect states count. The formation energy is from the elements' crystals and O₂ and N₂ molecules, with no correction. The quench is many orders of magnitude faster than any real melt's, and the glass has no hydrogen or pores, so a deposited film may be denser or lighter. This composition may crystallise, unmix or lose nitrogen when it is really melted.", "check_against_measurements": {"summary": "This method's density was compared with 56 measurements on bulk silicate, aluminate and oxynitride glasses, of which 23 were new after the potential's last refit. It was 4% low on average and 11% low at worst, in the only glass with Ta, and a change between two glasses was off by 3.7% (root mean square). Only one glass had Ti, and every one with nitrogen also had Mg, Sr, Sc, Y or La. The number density is the same quantity over the known mean mass, so it has the same errors. No deposited film was compared, and nor was any gap, formation energy or coordination number.", "properties": {"density": {"bar": "met", "least_change_taken_as_resolved": "8%"}, "number density": {"bar": "met", "least_change_taken_as_resolved": "8%"}}}, "density_g_per_cm3": {"mean": 2.643, "standard_error": 0.009}, "atoms_per_nm3": {"mean": 79.176, "standard_error": 0.266}, "mean_coordination": {"mean": 4.029, "standard_error": 0.004}, "formation_energy_ev_per_atom": {"mean": -2.224, "standard_error": 0.013}, "r2scan_gap_ev": {"mean": 3.855, "standard_error": 0.073}, "hse06_gap_ev": {"mean": 4.812, "standard_error": 0.077}, "each_glass_density_g_per_cm3": [2.63, 2.689, 2.673, 2.695, 2.621, 2.618, 2.643, 2.647, 2.627, 2.592, 2.631, 2.63, 2.679, 2.578, 2.699, 2.641], "neighbours": {"Al": {"O": {"number": 2.641, "distance_angstrom": 1.822}, "N": {"number": 1.507, "distance_angstrom": 1.895}}, "Si": {"O": {"number": 2.318, "distance_angstrom": 1.643}, "N": {"number": 1.68, "distance_angstrom": 1.732}}}, "small_cells": {"asked": 6, "relaxed": 6, "with_hse06": 6, "whose_relaxation_ended_early": 0, "with_crystalline_order": 0}, "run_times": ["a learned potential's quench at 7 K/ps in LAMMPS, 4 melts to a run, 4 runs (399 to 402 atoms): 4,641 to 5,487 s each on 4 vCPUs (AMD EPYC).", "a learned potential's quench of 6 small cells in LAMMPS (79 atoms): 272 s on 4 vCPUs (AMD EPYC).", "r²SCAN relaxation, 6 runs (79 to 81 atoms): 16 to 166 s each on 16 vCPUs (AMD EPYC, Intel Xeon).", "r²SCAN single point, 6 runs (79 to 81 atoms): 7 to 12 s each on 16 vCPUs (AMD EPYC, Intel Xeon).", "HSE06 single point, 6 runs (79 to 81 atoms): 13 to 90 s each on 16 vCPUs (AMD EPYC, Intel Xeon)."]}